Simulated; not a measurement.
{"formula": "Nb3O5", "space_group": "Cc", "property": "piezoelectric response", "method": {"name": "PBEsol+U (U = 3.5 eV on Nb), from the Berry phases and stresses of strained cells, the Born charges and the vibrations at Γ, at 0 K, in its magnetic order", "program": "dft", "known_error": "In our tests of r²SCAN on three crystals like wurtzite, d₃₃ was 2 to 20% from the measured one, and a soft crystal's coefficients, or those whose electrons' and atoms' parts largely cancel, can be much further off; none of those tests was on a magnet or was in PBEsol+U."}, "notes": ["The coefficients are the independent ones of one domain, in Voigt's notation, with x along a and y in the plane of a and b. e is for a held strain, and d for a free crystal. Both change sign in the inverted crystal.", "The remaining notes are on the crystal's structure and ground state.", "r²SCAN can choose the wrong magnetic order, or give one to a crystal that really has none."], "caution": "The crystal's structure or ground state is in some doubt; see the notes after the results.", "values": {"largest_longitudinal_e_C_per_m2": 0.79, "largest_longitudinal_d_pC_per_N": 6.2, "largest_shear_d_pC_per_N": 13.0, "size_of_hydrostatic_d_pC_per_N": 2.1, "largest_longitudinal_g_mV_m_per_N": 46.0, "largest_thickness_coupling_k2_percent": 1.4, "largest_shear_thickness_coupling_k2_percent": 2.3, "largest_clamped_film_e31f_C_per_m2": 0.5, "largest_harvesting_figure_GPa": 1.9, "e_C_per_m2": {"e11": 0.3, "e12": 0.01, "e13": 0.27, "e15": 0.32, "e24": 0.31, "e26": -0.19, "e31": 0.33, "e32": 0.23, "e33": 0.23, "e35": 0.22}, "d_pC_per_N": {"d11": -0.5, "d12": -0.2, "d13": 1.6, "d15": 6.3, "d24": 12.8, "d26": 2.2, "d31": -0.1, "d32": 1.8, "d33": 0.1, "d35": 4.8}, "elastic_constants_GPa": {"C11": 262, "C12": 117, "C13": 166, "C22": 180, "C23": 146, "C33": 265, "C44": 28.2, "C55": 55.1, "C66": 57.3, "C15": 27.5, "C25": -22.3, "C35": -9.4, "C46": -24.6}}, "structure": {"cell": {"a": 10.638, "b": 5.107, "c": 7.794, "beta": 116.32}, "sites": [["Nb", "4a", 0, 0.0205, 0], ["Nb", "4a", 0.1033, 0.4645, 0.1779], ["Nb", "4a", 0.2176, 0.0091, 0.3718], ["O", "4a", 0.0056, 0.1523, 0.2572], ["O", "4a", 0.1104, 0.3185, 0.9321], ["O", "4a", 0.1991, 0.1718, 0.6224], ["O", "4a", 0.3054, 0.3452, 0.3462], ["O", "4a", 0.4191, 0.1577, 0.0308]], "relaxed_in": "r²SCAN", "starting_structure": "a guess, made by putting other elements into another crystal's structure, and relaxing or resizing it with learned potentials"}, "ground_state": {"method": "r²SCAN", "program": "dft", "energy_above_hull_meV_per_atom": 116, "magnetic_order": "antiferromagnetic"}, "notes_on_the_results": {"notes": ["For one entry of the Born tensor of the site Nb2, PBEsol+U, on its own structure, gives 0.29 e and HSE06 gives −2.00 e. So large a difference is rare in our runs, and either calculation's Born charges may be far off, as may any figure that rests on them.", "In r²SCAN the gap is under 0.3 eV, so the crystal was relaxed again in PBEsol+U, with a U of 3.5 eV on Nb. These results are for that crystal, and the structure that is given is the one from which it began. The new cell is 6.4% larger, and its gap on the k-mesh is 1.35 eV. Part of any difference from a crystal whose values are in another functional is then the functional's.", "The longitudinal e is largest in size along (x, y, z) = (0.75, 0.00, 0.66), at +0.79 C/m². Of that, −0.11 comes from the electrons with the atoms held, and +0.90 from the atoms' shifts, to which the vibration at 702 cm⁻¹ (95% O, by kinetic energy) gives +0.54.", "A plate's most nearly longitudinal thickness vibration has a coupling k² of up to 1.4%, with the plate's normal along (x, y, z) = (0.70, 0.00, 0.71). Along it, the static permittivity with the cell held is 16.8, and the stiffness against stretching is 288 GPa. A shear thickness vibration's k² is up to 2.3%, with the normal along (x, y, z) = (0.47, 0.87, 0.13). Its motion is along (x, y, z) = (−0.02, 0.02, 1.00), with an e of 0.34 C/m² in size and a stiffness at zero field of 36.8 GPa. The static permittivity along that normal is 14.9.", "In a film that its substrate holds in the plane, the transverse coefficient e₃₁,f, which is the charge on its faces for a stretch in the plane, is up to 0.50 C/m² in size, with the film's normal along (x, y, z) = (0.20, 0.72, 0.67). With that normal, e₃₁,f is −0.50 C/m² for a stretch along (x, y, z) = (−0.46, −0.53, 0.71), against +0.03 for one across that. Of the −0.50, −0.07 comes from the electrons with the atoms held, and −0.43 from the atoms' shifts. The harvesting figure e₃₁,f²/ε is up to 1.9 GPa, with the normal along (x, y, z) = (0.15, 0.74, 0.65), where the film's relative permittivity is 14.8.", "In size, the largest longitudinal d is 6.2 pC/N, along (x, y, z) = (0.29, 0.75, 0.60). The largest voltage coefficient g of a plate with electrodes on its faces, which is d over the free crystal's permittivity, both along its normal, is 46.0 mV m/N, along (x, y, z) = (0.21, 0.78, 0.59). The largest shear coefficient of any cut is 13.0 pC/N in size, with the field along b, and the shear in a plane that contains the field. The hydrostatic coefficient, which is the polarisation that an equal pressure on all sides gives, is 2.1 pC/N in size.", "The remaining notes are on the crystal's structure and ground state.", "Another structure of this formula, one built by analogy in space group P2_1/c, lies 30 meV per atom below the crystal.", "In r²SCAN, a gap as narrow as this crystal's is often half the real one, or less."]}, "run_times": {"this_property": ["PBEsol+U single point (32 atoms, 32 k-points, spin-polarised): 64 s on 4 vCPUs (Intel Xeon).", "PBEsol+U relaxation, 3 runs (32 atoms, spin-polarised): from 36 s (96 k-points, 2 steps) to 92 s (50 k-points, 15 steps) on 16 vCPUs (Intel Xeon), summing to 2.9 min.", "PBEsol+U single point with band energies, 3 runs (32 atoms, 96 k-points, spin-polarised): from 36 s (bands at 10 k-points) to 2.2 min (bands at 77 k-points) on 16 vCPUs (Intel Xeon), summing to 3.9 min.", "PBEsol+U DFPT Γ-point phonons, permittivity and Born charges with their ground state (32 atoms, 60 k-points, further k-points of its own for the field's response, spin-polarised): 12 min on 16 vCPUs (Intel Xeon).", "PBEsol+U single point with Berry-phase polarisation, 9 runs (32 atoms, 140 k-points, spin-polarised): 26 to 60 s each on 16 vCPUs, summing to 6.7 min.", "Together these used 6.8 vCPU-hours."]}}